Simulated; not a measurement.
{"formula": "Au2HfTe3", "space_group": "P2_1/m", "property": "orbital make-up of the electronic states", "method": {"name": "r²SCAN+rVV10, with Löwdin's projections of the states", "program": "our DFT code", "known_error": "In our tests on 61 crystals, our DFT code and VASP agreed within 0.05 eV on a centre and 1 point on a share nine times in ten, but another choice of orbitals often changes a share by 10 to 60% of itself, and typically moves a centre by 0.1 eV, or by 0.3 for an early metal's d and 0.7 for a metal's p."}, "notes": ["Our DFT code projects the states on free atoms' orbitals, made orthogonal by Löwdin's method, and our own script averages over energy, so counts and shares are approximate.", "A shell's centre is the mean energy of the middle 80% of its filled states, over all its element's atoms, and its marks are the means around their 10% and 90% points. Its count includes its share of the bonds, so a formally empty shell has one too.", "Energies are from the Fermi level, and states are counted down to −12 eV, or −17 for Hf 5d, Te 5s and Te 5p. A shell may have gaps between its marks, so its centre is a mean and needn't be a level. Weight in a distant band can pull a mark far out, and the centre too.", "Densities of states are of both spins, and are converged to about 5%, except beside narrow peaks and in dips. Those at the Fermi level are averaged over about 0.1 eV, so beside a steep edge they take in its tail.", "The rest of the states lies in shells that aren't named, such as most elements' outer s, or in no orbital, as between the atoms. Most metals' empty p shells aren't projected on, so their neighbours' counts and shares take in part of that weight.", "These states are calculated without spin–orbit coupling, which would split Au 5d, Hf 5d and Te 5p."], "caution": "The crystal's structure or ground state is in some doubt; see the notes after the results.", "values": {"filled_shells": {"Au 5d": {"electrons_per_atom": 9.6, "centre_eV": -5.42, "lower_mark_eV": -6.7, "upper_mark_eV": -3.3}, "Hf 5d": {"electrons_per_atom": 3.0, "centre_eV": -3.66, "lower_mark_eV": null, "upper_mark_eV": -1.5}, "Te 5s": {"electrons_per_atom": 1.8, "centre_eV": -11.99, "lower_mark_eV": -13.0, "upper_mark_eV": -6.8}, "Te 5p": {"electrons_per_atom": 4.3, "centre_eV": -3.6, "lower_mark_eV": -6.6, "upper_mark_eV": -1.5}}, "states_at_the_fermi_level_per_eV_per_atom": 0.12, "mean_states_per_eV_per_atom_in_ranges_from_the_fermi_level": {"−1.5 to 0 eV": 0.22, "−0.3 to 0 eV": 0.079, "0 to 0.3 eV": 0.23, "0 to 1.5 eV": 0.52}, "shares_at_the_fermi_level_percent": {"Hf 5d": 41, "Te 5p": 40, "Au 5d": 8, "Te 5s": 2, "the rest": 10}, "states_at_the_fermi_level_per_eV_per_atom_of_its_element": {"Au 5d": 0.029, "Hf 5d": 0.28, "Te 5s": 0.004, "Te 5p": 0.091}}, "structure": {"cell": {"a": 7.79, "b": 4.048, "c": 10.685, "beta": 103.71}, "sites": [["Au", "2e", 0.0639, 0.25, 0.4267], ["Au", "2e", 0.5957, 0.25, 0.0886], ["Hf", "2e", 0.2257, 0.25, 0.71], ["Te", "2e", 0.5864, 0.25, 0.8158], ["Te", "2e", 0.6922, 0.25, 0.4739], ["Te", "2e", 0.954, 0.25, 0.1637]], "relaxed_in": "r²SCAN+rVV10", "starting_structure": "a calculated one from the Alexandria database"}, "ground_state": {"method": "r²SCAN+rVV10", "program": "our DFT code", "energy_above_hull_meV_per_atom": 66, "magnetic_order": "none"}, "notes_on_the_results": {"notes": ["Part of Hf 5d lies far down, among the s bands, which pull its lower mark down to −9.0 eV, so that isn't given as a value.", "Within 1.5 eV of the Fermi level the density of states, per eV and atom and averaged over about 0.1 eV, is highest (0.91) at the upper end of that range. Within 1.5 eV of the Fermi level it is lowest (0.067) at −0.40 eV.", "The remaining notes are on the crystal's structure and ground state.", "Another structure of this formula, one built by analogy with a form of Cu₂HfTe₃, in space group C2/m, lies 21 meV per atom below the crystal.", "The ground state's bands, in r²SCAN+rVV10, touch or overlap only slightly, and that functional can close a real gap."]}, "run_times": {"this_property": ["Our DFT code, r²SCAN+rVV10 single point with density of states (12 atoms, 180 k-points, 1,008-point k-mesh for the density of states): 2.0 min on 16 vCPUs (Intel Xeon)."]}}